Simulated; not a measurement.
{"formula": "CrCoRuSi", "space_group": "F-43m", "property": "relaxed structure and formation energy", "method": {"name": "r²SCAN", "program": "dft", "known_error": "On magnetic metals in our tests, it missed measured formation enthalpies by 0.08 eV per atom and volumes by 2% on average. Its competing phases and elements may have used any of our builds. Put on one zero, their energies agreed within 0.13 meV per atom in nine of ten, but about one magnetic run in fifty ended in another state."}, "notes": ["A learned potential took the relaxation's first steps, and DFT finished it. No distortion of lower symmetry was looked for, except any that an order of spins or orbitals brings, so the crystal may be unstable against one.", "The hull is built from a list of measured and predicted phases of these elements, in the same method. Most of those were relaxed by a learned potential and then loosely by DFT, which in a few left the potential's cell as it was.", "In our tests the cohesive energies of 22 transition metals missed by 0.4 eV per atom on average, and a compound carries its elements' errors in proportion.", "The states at the Fermi level are averaged over about 0.1 eV.", "Our list of phases has no other structure of this formula, so none was compared.", "r²SCAN puts the magnetic metals Cr, Fe and Co too low in energy beside many of their compounds, so one that has been made can seem unstable, most of all where that element is among its competing phases. In our tests, the formation energies of CoSb, Co₂P, Zr₂Co, HfCo₂, FeGe, FeSi and Cr₃Si lay about 0.1 to 0.2 eV per atom above measured ones, but those of Pt's alloys with Cr or Fe (CrPt₃, FePt, FePt₃ and Fe₃Pt) lay about as far below.", "r²SCAN can give a metal moments that are too large, or that the real one lacks, and can choose the wrong order."], "structure": {"cell": {"a": 5.759}, "sites": [["Cr", "4a", 0, 0, 0], ["Co", "4c", 0.25, 0.25, 0.25], ["Ru", "4d", 0.75, 0.75, 0.75], ["Si", "4b", 0.5, 0.5, 0.5]], "relaxed_in": "r²SCAN", "before_relaxation": {"source": "a calculated one from the Open Quantum Materials Database", "space_group": "F-43m", "cell": {"a": 5.787}, "sites": [["Cr", "4a", 0, 0, 0], ["Co", "4c", 0.25, 0.25, 0.25], ["Ru", "4d", 0.75, 0.75, 0.75], ["Si", "4b", 0.5, 0.5, 0.5]]}}, "values": {"formation_energy_eV_per_atom": -0.334, "energy_above_hull_meV_per_atom": 84, "cohesive_energy_eV_per_atom": 5.13, "band_gap_eV": 0.0, "states_at_fermi_level_per_eV_per_atom": 0.49, "unenhanced_sommerfeld_coefficient_mJ_per_K2_per_mol_of_atoms": 1.16, "density_g_per_cm3": 8.35, "volume_Å3_per_atom": 11.94, "magnetic_order": "ferromagnetic", "kind_of_order_is_decided_in_this_method": true, "net_moment_μB_per_formula_unit": 3.0, "dimensions_of_bonding": 3, "is_polar": false, "nearest_neighbours_Å": {"Co–Si": 2.49, "Cr–Ru": 2.49}, "neighbours": {"Cr": "4 Ru at 2.49 Å, 4 Co at 2.49 Å and 6 Si at 2.88 Å", "Co": "4 Si at 2.49 Å, 4 Cr at 2.49 Å and 6 Ru at 2.88 Å", "Ru": "4 Cr at 2.49 Å, 4 Si at 2.49 Å and 6 Co at 2.88 Å", "Si": "4 Co at 2.49 Å, 4 Ru at 2.49 Å and 6 Cr at 2.88 Å"}, "lowest_mixture_of_other_formulas": [{"formula": "Co2CrSi", "space_group": "Fm-3m", "share_of_atoms": 0.5, "formation_energy_eV_per_atom": -0.318, "structure_is_from": "the Materials Project"}, {"formula": "Ru2CrSi", "space_group": "Fm-3m", "share_of_atoms": 0.5, "formation_energy_eV_per_atom": -0.519, "structure_is_from": "the Materials Project"}], "energy_above_that_mixture_meV_per_atom": 84}, "notes_on_the_results": {"notes": ["The formation energy is relative to antiferromagnetic bcc Cr, ferromagnetic fcc Co (lower in r²SCAN than its usual form), hcp Ru and diamond Si."]}, "run_times": {"relaxation_and_ground_state": ["The learned potential PET-OMat, first guess at the structure, which DFT may not use (4 atoms): 7 s on 4 vCPUs (Intel Xeon).", "r²SCAN single point, 14 runs: from 5 s (4 atoms, 6×6×6 k-mesh, spin-polarised) to 36 s (16 atoms, 256 k-points, spin-polarised, light settings) on 4 vCPUs (AMD EPYC), summing to 3.9 min.", "r²SCAN single point, 4 runs (spin-polarised): from 14 s (16 atoms, 256 k-points, light settings) to 25 s (16 atoms, 432 k-points) on 16 vCPUs (AMD EPYC), summing to 76 s.", "r²SCAN relaxation (4 atoms, 9×9×9 k-mesh, spin-polarised, 4 steps): 12 s on 4 vCPUs (AMD EPYC).", "r²SCAN relaxation, 4 runs (spin-polarised): from 8 s (4 atoms, 16×16×16 k-mesh, 3 steps) to 29 s (16 atoms, 210 k-points, 6 steps) on 16 vCPUs (AMD EPYC), summing to 68 s.", "r²SCAN single point, 2 runs (4 atoms, spin-polarised, light settings): 11 s (9×9×9 k-mesh) and 18 s (1,024 k-points) on 4 vCPUs (AMD EPYC).", "r²SCAN single point with band energies, 2 runs (4 atoms, 16×16×16 k-mesh, spin-polarised): 14 s (bands at 5 k-points) and 22 s (bands at 145 k-points) on 4 vCPUs (AMD EPYC).", "Together these used 60 vCPU-minutes."]}}